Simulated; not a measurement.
{"series": "Ions by the loss of OMe2 from MH2(OMe2), in the gas", "what_changes": "the central atom, M", "about": "These values are gathered from the members' own records, and the series may have further members that aren't given here. A pair of members is compared in the methods that have both. The methods disagree on it if two put it in opposite orders, each by more than any stated margin, and it's otherwise too close to tell if one is within that margin. Signs are counted likewise. A percentage is null where the mean size is within the margin. Agreement between methods doesn't show that they're right.", "quantities": [{"quantity": "the threshold at 0 K of dissociative ionisation, in eV", "methods_and_checks": ["A threshold is the least energy that an electron has to bring for the parts at rest, with no barrier or resonance calculated, and a negative one means that the step gives out energy. Single points in PySCF, in a triple-zeta basis with diffuse functions (quadruple zeta for CCSD(T)), on ωB97X-D3(BJ) structures, with a shared spin–orbit shift and, unless the value is vertical, zero-point energy. A member may never have been made. Each ion has the lowest form that any start reached. Other isomers weren't searched for, and may lie lower. The check that follows covers only the members that are marked as within it. On 16 measured thresholds of dissociative ionisation (of halomethanes, three hydrides and three carbonyls), ωB97M-V is off by a mean of 0.25 eV (2.1%), which passes the limit of 3% that was set beforehand, as do its trends."], "members": [{"member": "e⁻ + SiH2(OMe2) → SiH2⁺ + Me2O + 2 e⁻", "ωB97M-V": 9.87, "PBE0-D3(BJ)": 9.8, "r²SCAN-D4": 9.78, "B2GP-PLYP-D3(BJ)": 9.74, "CCSD(T)": 9.93}, {"member": "e⁻ + GeH2(OMe2) → GeH2⁺ (as loosely held pieces) + Me2O + 2 e⁻", "note": "GeH2⁺ has 2 stretched or broken Ge–H bonds (2.19 Å) and 1 new H–H contact at a bonding distance (0.77 Å). Without the long bonds, its pieces are Ge (Hirshfeld charge +0.82) and H2 (Hirshfeld charge +0.18). So this value isn't comparable with an intact ion's.", "ωB97M-V": 9.42, "PBE0-D3(BJ)": 9.49, "r²SCAN-D4": 9.67, "B2GP-PLYP-D3(BJ)": 9.48, "CCSD(T)": 9.58}, {"member": "e⁻ + SnH2(OMe2) → SnH2⁺ (as loosely held pieces) + Me2O + 2 e⁻", "note": "SnH2⁺ has 2 stretched or broken Sn–H bonds (2.47 Å) and 1 new H–H contact at a bonding distance (0.76 Å). Without the long bonds, its pieces are Sn (Hirshfeld charge +0.86) and H2 (Hirshfeld charge +0.14). So this value isn't comparable with an intact ion's.", "ωB97M-V": 8.36, "PBE0-D3(BJ)": 8.37, "r²SCAN-D4": 8.5, "B2GP-PLYP-D3(BJ)": 8.3, "CCSD(T)": 8.41}], "agreement": {"margin": 0.05, "all methods": {"on_each_member's_sign": {"agree": 3, "disagree": 0}, "on_each_pair's_order": {"agree": 3, "disagree": 0}}, "PBE0-D3(BJ) against ωB97M-V": {"on_each_member's_sign": {"agree": 3, "disagree": 0}, "on_each_pair's_order": {"agree": 3, "disagree": 0}, "mean_difference": 0.00333, "mean_absolute_difference_as_percent_of_the_mean_size": 0.5, "mean_absolute_difference_in_changes_between_members_as_percent_of_their_mean_size": 9.3}, "r²SCAN-D4 against ωB97M-V": {"on_each_member's_sign": {"agree": 3, "disagree": 0}, "on_each_pair's_order": {"agree": 3, "disagree": 0}, "mean_difference": 0.1, "mean_absolute_difference_as_percent_of_the_mean_size": 1.7, "mean_absolute_difference_in_changes_between_members_as_percent_of_their_mean_size": 22.5}, "B2GP-PLYP-D3(BJ) against ωB97M-V": {"on_each_member's_sign": {"agree": 3, "disagree": 0}, "on_each_pair's_order": {"agree": 3, "disagree": 0}, "mean_difference": -0.0433, "mean_absolute_difference_as_percent_of_the_mean_size": 0.9, "mean_absolute_difference_in_changes_between_members_as_percent_of_their_mean_size": 12.6}, "CCSD(T) against ωB97M-V": {"on_each_member's_sign": {"agree": 3, "disagree": 0}, "on_each_pair's_order": {"agree": 3, "disagree": 0}, "mean_difference": 0.09, "mean_absolute_difference_as_percent_of_the_mean_size": 1.0, "mean_absolute_difference_in_changes_between_members_as_percent_of_their_mean_size": 7.3}}}, {"quantity": "the threshold at 0 K of dissociative attachment, with the electron on what remains, in eV", "methods_and_checks": ["A threshold is the least energy that an electron has to bring for the parts at rest, with no barrier or resonance calculated, and a negative one means that the step gives out energy. Single points in PySCF, in a triple-zeta basis with diffuse functions (quadruple zeta for CCSD(T)), on ωB97X-D3(BJ) structures, with a shared spin–orbit shift and, unless the value is vertical, zero-point energy. A member may never have been made. Each ion has the lowest form that any start reached. Other isomers weren't searched for, and may lie lower. Thresholds of attachment aren't checked against measurements."], "members": [{"member": "e⁻ + SiH2(OMe2) → SiH2⁻ + Me2O", "ωB97M-V": -0.15, "PBE0-D3(BJ)": -0.37, "r²SCAN-D4": -0.47, "B2GP-PLYP-D3(BJ)": -0.18, "CCSD(T)": -0.24}, {"member": "e⁻ + GeH2(OMe2) → GeH2⁻ + Me2O", "ωB97M-V": -0.33, "PBE0-D3(BJ)": -0.47, "r²SCAN-D4": -0.53, "B2GP-PLYP-D3(BJ)": -0.29, "CCSD(T)": -0.37}, {"member": "e⁻ + SnH2(OMe2) → SnH2⁻ + Me2O", "ωB97M-V": -0.49, "PBE0-D3(BJ)": -0.61, "r²SCAN-D4": -0.66, "B2GP-PLYP-D3(BJ)": -0.43, "CCSD(T)": -0.51}], "agreement": {"margin": 0.05, "all methods": {"on_each_member's_sign": {"agree": 3, "disagree": 0}, "on_each_pair's_order": {"agree": 3, "disagree": 0}}, "PBE0-D3(BJ) against ωB97M-V": {"on_each_member's_sign": {"agree": 3, "disagree": 0}, "on_each_pair's_order": {"agree": 3, "disagree": 0}, "mean_difference": -0.16, "mean_absolute_difference_as_percent_of_the_mean_size": 49.5, "mean_absolute_difference_in_changes_between_members_as_percent_of_their_mean_size": 29.4}, "r²SCAN-D4 against ωB97M-V": {"on_each_member's_sign": {"agree": 3, "disagree": 0}, "on_each_pair's_order": {"agree": 3, "disagree": 0}, "mean_difference": -0.23, "mean_absolute_difference_as_percent_of_the_mean_size": 71.1, "mean_absolute_difference_in_changes_between_members_as_percent_of_their_mean_size": 44.1}, "B2GP-PLYP-D3(BJ) against ωB97M-V": {"on_each_member's_sign": {"agree": 3, "disagree": 0}, "on_each_pair's_order": {"agree": 3, "disagree": 0}, "mean_difference": 0.0233, "mean_absolute_difference_as_percent_of_the_mean_size": 13.4, "mean_absolute_difference_in_changes_between_members_as_percent_of_their_mean_size": 26.5}, "CCSD(T) against ωB97M-V": {"on_each_member's_sign": {"agree": 3, "disagree": 0}, "on_each_pair's_order": {"agree": 3, "disagree": 0}, "mean_difference": -0.05, "mean_absolute_difference_as_percent_of_the_mean_size": 15.5, "mean_absolute_difference_in_changes_between_members_as_percent_of_their_mean_size": 20.6}}}]}